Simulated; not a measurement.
{"formula": "TiNb2Zn", "space_group": "P4/mmm", "property": "optical response and colour of a metal", "method": {"name": "r²SCAN", "program": "dft", "known_error": "In our tests on 21 metals, its reflectance near 633 nm missed the measured one by 4 percentage points in the median, but by 19 to 28 in copper, TiN and AuAl₂, and in an earlier test by 38 in VN."}, "notes": ["The spectrum is that of independent particles, without local fields or spin–orbit coupling. The free electrons' damping isn't calculated, but taken as 0.1 eV. The transitions between bands are smeared by 0.1 eV, and their lifetimes, which would smooth peaks and dips, are left out.", "A reflectance is a flat surface's at normal incidence, and the colour is that of its mirror reflection in daylight. They and ε are means over polarisations. The film is free-standing and has that mean ε, and the sunlight is AM1.5G. The sphere is far smaller than the wavelength, and a value for a range is a mean over photon energy. The dip is the lowest clear local minimum from 390 to 750 nm, and its place is only rough.", "The lowest plasmon is taken as the first energy at which ε₁ rises through zero with an ε₂ under 2, or under 5 if that zero is sharp. The strongest peak of energy loss can lie far higher. Over 8 eV ε₁ often grazes zero, so the plasmon can be many eV wide, and another zero could have counted. Its energy hasn't been tested against measurement."], "structure": {"cell": {"a": 3.906, "c": 4.36}, "sites": [["Ti", "1a", 0, 0, 0], ["Nb", "2e", 0, 0.5, 0.5], ["Zn", "1c", 0.5, 0.5, 0]], "relaxed_in": "r²SCAN", "starting_structure": "a calculated one from the Alexandria database"}, "values": {"unscreened_plasma_energy_of_free_electrons_eV": 4.41, "least_unscreened_plasma_energy_over_polarisations_eV": 4.19, "polarisation_of_plasmon_and_onset": "none, as they are those of the mean ε", "lowest_plasmon_eV": 16.78, "interband_onset_eV": null, "reflectance_percent": {"450 nm": 56, "550 nm": 57, "633 nm": 58, "650 nm": 59}, "permittivity_at_633_nm": {"ε1": -0.26, "ε2": 25}, "dip_in_reflectance": {"wavelength_nm": 460, "reflectance_percent": 56}, "interband_ε2": {"0.5 eV": 113, "0.75 eV": 74, "1 eV": 50, "1.25 eV": 35, "1.5 eV": 28, "2 eV": 25, "3 eV": 22, "5 eV": 7.4}, "plasmonic_quality_−ε1/ε2_at_633_nm": 0.01, "colour_CIELAB": {"L*": 81, "a*": 0, "b*": 1, "C*": 1}, "sunlight_absorbed_by_an_opaque_piece_percent": 36, "daylight_through_a_10_nm_film_percent": 18, "width_of_hyperbolic_range_eV": 0.0, "absorption_of_a_small_sphere_in_water_um2_per_um3": {"400 to 700 nm": 11, "700 to 1350 nm": 4.2}, "mean_interband_ε2_from_800_to_2500_nm": 55}, "ground_state": {"method": "r²SCAN", "program": "dft", "energy_above_hull_meV_per_atom": 62, "magnetic_order": "none"}, "notes_on_the_results": {"notes": ["The free electrons' plasma energy is 4.41 eV (4.5 across c and 4.2 along c). The mean ε₁ first rises through zero at 2.00 eV, but with an ε₂ of 25 that is too damped to count as a plasmon. The lowest zero that is sharp, or has little loss, is the plasmon at 16.78 eV.", "Up to 8 eV, the mean ε₂ of the transitions between bands has a local peak of 5.6 at 7.1 eV. It is already over 1 at 0.3 eV, the lowest energy that is looked at, so no onset is given. A clear window, in which it stays under 1 just above the plasmon, is looked for only where the plasmon lies under 5 eV.", "At 633 nm, by axis, ε is −5.4 + 25i across c and 10 + 24i along c. Depending on the polarisation, it reflects 61% across c and 52% along c, a contrast of 9 points.", "The absorption of a small sphere of it in water has no strong, clear peak between 0.5 and 5 eV, but rises to 69 μm² per μm³ by 5 eV. The sphere's plasmon needs ε₁ near −3.5 and a small ε₂.", "From 1.26 eV to 2.64 eV, ε₁ is negative for one polarisation and positive for another, and that is the widest of several such stretches. But to count as hyperbolic it has to be larger in size than ε₂ in both, and no such range is 0.05 eV wide. Within that stretch it comes nearest at 1.52 eV, where ε is −13 + 31i across c and 8.7 + 22i along c."]}, "run_times": {"this_property": ["r²SCAN single point with independent-particle optics (4 atoms, 864 k-points, 62 bands, k·p interpolation between the k-points): 44 s on 4 vCPUs (AMD EPYC)."]}}